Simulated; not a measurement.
{"formula": "BeO", "space_group": "P6_3mc", "property": "the band gap in LAK, TASK, mTASK or HLE17, semilocal stand-ins for a hybrid", "method": {"name": "a meta-GGA made for gaps, starting from the crystal as relaxed in r²SCAN", "program": "VASP 6.6.1", "settings": {"functional": "HLE17"}, "run_in": "HLE17", "in_general": "Each meta-GGA is self-consistent on the ground state's structure and magnetic order, without spin–orbit coupling. In our tests against measured gaps, mean errors for s–p semiconductors and wide-gap insulators were: TASK +0.1 and −0.5 eV, mTASK +0.4 and +0.5, LAK −0.2 and −2.4, HLE17 −0.3 and −1.7, and r²SCAN −0.6 and −2.5. All were low for oxides with empty d shells, and TASK averaged −0.7 in oxides and fluorides. VASP gives the levels, and our own scripts find the band edges. Any check in GPAW calls Libxc through a wrapper of our own for LAK and HLE17, and makes some of its PAW files afresh.", "caveats": ["HLE17's authors scaled its exchange and correlation empirically, partly to match semiconductors' measured band gaps, and this crystal may have been among those used."]}, "values": {"band_gap_in_HLE17_in_eV": 8.78, "excess_of_the_least_direct_gap_over_the_band_gap_in_HLE17_in_eV": 0}, "structure": {"cell": {"a": 2.69, "c": 4.37}, "sites": [["Be", "2b", "1/3", "2/3", 0], ["O", "2b", "1/3", "2/3", 0.3777]], "relaxed_in": "r²SCAN", "starting_structure": "a measured one from the Crystallography Open Database"}, "notes_on_the_results": {"notes": ["Band gap in HLE17, by VASP, on the structure that r²SCAN gave: 8.78 eV, direct, at Γ.", "Band gap in r²SCAN itself, by our DFT code in the ground state: 8.55 eV, direct, at Γ."]}, "run_times": {"this_calculation": ["VASP, HLE17 ground state and band-edge search (4 atoms, 486 k-points): 24 s on 16 vCPUs (AMD EPYC)."]}}